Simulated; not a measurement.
{"material": "P-3m1 Ta₂C(0001) on Fm-3m Pb(111)", "family": "joints between two conductors", "design": {"substrate": "Pb", "film": "Ta2C", "fit": 1}, "method": "One abrupt interface between two stoichiometric slabs in vacuum, at 0 K, with the film strained to the substrate. Indices are on the axes of each space group's standard setting. Each crystal was relaxed beforehand in r²SCAN+rVV10 in VASP. The learned potential PET-MAD ranked its faces and endings, and with D3 chose the arrangement, and but for magnetic metals and some other magnets set the film's thinning and inner displacements and each slab's far face, which DFT holds as they are. r²SCAN+rVV10 in our DFT code (PAW, 480 eV, dipole correction) relaxed up to 6 Å on each side of the interface, and the same atoms of each slab alone, for up to three pairs of endings. The values are those of the pair with the highest work of separation less the cost of its two cuts, which is the potential's less what the bare slabs gain in DFT.", "check_against_measurements": {"summary": "The works were compared with published values for 30 pairs. The 6 pairs of solid elements, whose values rest on estimated surface energies, were 0.27 J/m² off (root mean square), but the 24 of a metal on a carbide, nitride or boride, mostly measured as liquid drops and then raised by 28% (the median by which the solid metals' calculated surface energies exceed their liquids' measured surface tensions), were 1.3 J/m² too high on average, and their differences hardly beat predicting none (1.15 against 1.26 J/m²). The work functions of 41 faces, nearly all of elements, were 0.31 eV off, and 0.11 eV too low on average. Works between other compounds, and the distance, are unchecked. About a fifth of the library was added after this comparison: most of its magnets, ordered alloys and semimetals, every crystal of over 24 atoms, and those with Pr, Nd or a noble gas.", "properties": {"work of separation": {"bar": "missed, with an error in a change of 1.18 J/m², against a bar of 0.45 and 1.44 for predicting no change", "least_change_taken_as_resolved": "1.45 J/m²"}, "contact potential": {"bar": "missed, with an error in a change of 0.41 eV, against a bar of 0.30 and 0.82 for predicting no change", "least_change_taken_as_resolved": "0.45 eV"}}}, "warnings": ["Nothing tests how far the two crystals would react in time, or whether this interface could be grown. Other faces, endings or oxygen contents can give very different values."], "caution": "Some of these results are doubtful; see the notes after them.", "substrate": {"formula": "Pb", "space_group": "Fm-3m", "lattice_lengths_A": [4.963, 4.963, 4.963], "face": "(111)", "cells_in_the_ending": 1, "outer_planes_before_relaxing": "Pb, Pb at 2.9 Å", "bare_work_function_eV": 3.63}, "film": {"formula": "Ta2C", "space_group": "P-3m1", "lattice_lengths_A": [3.103, 3.103, 4.935], "face": "(0001)", "cells_in_the_ending": 1, "outer_planes_before_relaxing": "Ta, C at 1.3 Å, Ta at 2.5 Å", "on_the_relaxed_bare_face": "each element's outermost atom lies at a depth of 0.0 Å for Ta and 1.2 Å for C", "note": "The lattice lengths are the unstrained crystal's, and the bare levels the strained film's.", "bare_work_function_eV": 5.06}, "fit": "4 cells of Ta₂C(0001) on 3 of Pb(111), with [2-1-10] along [1-21], in 32.0 Å² and 51 atoms; the film is strained by −2.1% and −2.1% in the plane and +1.5% along its normal", "values": {"work_of_separation_J_per_m2": 2.68, "shortest_distance_across_A": 2.84, "contact_potential_eV": 1.43}, "standard_errors": {}, "definitions": {"work_of_separation_J_per_m2": "The energy to part the interface into two relaxed slabs, with the film still strained.", "shortest_distance_across_A": "The shortest distance between an atom of the substrate and one of the film.", "contact_potential_eV": "The film's work function less the substrate's, on the bare faces that join."}, "search": ["the learned potential PET-MAD, with D3's dispersion, relaxed 32 placings, and has a work of separation of 2.82 J/m² for this one", "Ta₂C ends, before relaxing and in one cell of its face, in Ta, C at 1.3 Å, Ta at 2.5 Å"], "other_endings": [], "bonding": "shortest distance across 2.84 Å (Ta–Pb, the film's atom first); contacts within 1.17 times their covalent radii and 0.7 Å of both atoms' shortest: Ta–Pb 25.0 per nm² at 2.84–3.42 Å", "structure": {"cell_A": [[0.0, 6.078, 0.0], [-5.264, -3.039, 0.0], [0.0, 0.0, 40.32]], "symbols": "Pb Pb Pb Pb Pb Pb Pb Pb Pb Pb Pb Pb Pb Pb Pb Ta C Ta Ta C Ta Ta C Ta Ta C Ta Ta C Ta Ta C Ta Ta C Ta Ta C Ta Ta C Ta Ta C Ta Ta C Ta Ta C Ta", "substrate_atoms": 15, "positions_from_the_learned_potential_A": [[-3.5, 2.03, 6.74], [-3.51, 0.0, 9.5], [-1.75, 1.01, 12.42], [-3.45, 1.97, 15.22], [-4.15, -1.16, 18.42], [-5.25, -1.01, 6.74], [-5.26, -3.04, 9.5], [-3.51, -2.03, 12.42], [-5.2, -1.05, 15.24], [-0.71, 5.12, 18.45], [-1.74, 5.07, 6.74], [-1.75, 3.04, 9.5], [-5.26, 1.01, 12.42], [-1.69, 5.05, 15.25], [-2.57, 2.24, 18.4], [-1.12, 2.86, 33.58], [-2.87, 2.86, 32.29], [-1.99, 4.38, 31.0], [-1.12, 2.86, 28.57], [-2.88, 2.86, 27.29], [-2.0, 4.38, 26.01], [-1.12, 2.85, 23.58], [-2.87, 2.83, 22.31], [-2.02, 4.36, 21.02], [-1.12, -0.18, 33.58], [-2.87, -0.18, 32.29], [-1.99, 1.34, 31.0], [-1.12, -0.18, 28.57], [-2.88, -0.18, 27.29], [-2.0, 1.34, 26.01], [-1.13, -0.18, 23.57], [-2.89, -0.19, 22.28], [-1.98, 1.31, 21.05], [-3.75, 1.34, 33.58], [-0.24, 4.38, 32.29], [-4.63, 2.86, 31.0], [-3.75, 1.34, 28.57], [-0.24, 4.38, 27.29], [-4.63, 2.86, 26.01], [-3.76, 1.33, 23.58], [-0.26, 4.4, 22.31], [-4.61, 2.86, 21.01], [-3.75, -1.7, 33.58], [-0.24, 1.34, 32.29], [-4.63, -0.18, 31.0], [-3.75, -1.7, 28.57], [-0.24, 1.34, 27.29], [-4.63, -0.18, 26.01], [-3.76, -1.71, 23.58], [-0.23, 1.34, 22.29], [-4.65, -0.15, 21.06]], "relaxed_positions_A": [[-3.5, 2.03, 6.74], [-3.51, 0.0, 9.5], [-1.75, 1.01, 12.42], [-3.43, 2.08, 15.25], [-4.16, -1.2, 18.44], [-5.25, -1.01, 6.74], [-5.26, -3.04, 9.5], [-3.51, -2.03, 12.42], [-5.17, -0.97, 15.23], [-0.75, 5.14, 18.47], [-1.74, 5.07, 6.74], [-1.75, 3.04, 9.5], [-5.26, 1.01, 12.42], [-1.67, 5.12, 15.28], [-2.61, 2.19, 18.42], [-1.14, 2.85, 33.58], [-2.89, 2.85, 32.29], [-2.01, 4.36, 31.0], [-1.14, 2.85, 28.57], [-2.9, 2.85, 27.29], [-2.02, 4.37, 26.01], [-1.14, 2.84, 23.56], [-2.89, 2.83, 22.29], [-2.04, 4.34, 21.01], [-1.14, -0.19, 33.58], [-2.89, -0.19, 32.29], [-2.01, 1.33, 31.0], [-1.14, -0.19, 28.57], [-2.9, -0.19, 27.29], [-2.02, 1.33, 26.01], [-1.14, -0.2, 23.55], [-2.9, -0.2, 22.28], [-2.0, 1.3, 21.04], [-3.77, 1.33, 33.58], [-0.26, 4.37, 32.29], [-4.65, 2.84, 31.0], [-3.77, 1.33, 28.57], [-0.26, 4.37, 27.29], [-4.65, 2.85, 26.01], [-3.78, 1.32, 23.56], [-0.28, 4.38, 22.29], [-4.64, 2.84, 21.01], [-3.77, -1.71, 33.58], [-0.26, 1.33, 32.29], [-4.65, -0.19, 31.0], [-3.77, -1.71, 28.57], [-0.26, 1.33, 27.29], [-4.65, -0.19, 26.01], [-3.77, -1.72, 23.55], [-0.25, 1.33, 22.29], [-4.67, -0.17, 21.05]], "largest_force_eV_per_A": 0.036}, "notes_on_the_results": {"warnings": ["The joined cell has rearranged, moving an atom of Pb in Pb by 1.4 Å, and another search could end elsewhere."]}, "run_times": ["structure search with the learned potential PET-MAD and D3 (51 atoms): 54 s on 16 vCPUs (AMD EPYC).", "r²SCAN+rVV10 relaxation of a slab in our DFT code, 3 runs (15 to 51 atoms): 41 to 153 s each on 16 vCPUs (Intel Xeon).", "r²SCAN+rVV10 single point of a slab in our DFT code, 3 runs (15 to 51 atoms): 24 to 74 s each on 16 vCPUs (AMD EPYC, Intel Xeon)."]}